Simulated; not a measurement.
{"formula": "La3Se4", "space_group": "I-43d", "property": "sound speeds, the Debye temperature, and rough estimates of the thermal conductivity", "method": {"name": "Christoffel's equation for sound, starting from the crystal as relaxed in rVV10", "program": "VASP 6.6.1", "run_in": "rVV10", "by_quantity": ["Debye temperature, longitudinal speed of sound, transverse speed of sound: rVV10, from the elastic constants"], "in_general": "The elastic constants, from strained cells in the ground state's own method, give the speeds and the Debye temperature. Cahill's model gives the conductivity of a glass, and Slack's formula a rough one for the crystal, with no scattering calculated and the anharmonicity guessed from Poisson's ratio. In our test on 51 measured crystals, with r²SCAN's elastic constants, Slack's was typically off by a factor of 2.6, either way. The ground state's own program gives the stresses. Our own scripts fit the elastic constants to them, and apply the published formulas."}, "caution": "Some of these results are doubtful; see the notes after them.", "structure": {"cell": {"a": 9.187}, "sites": [["La", "12a", 0.375, 0, 0.25], ["Se", "16c", 0.0745, 0.0745, 0.0745]], "relaxed_in": "rVV10", "starting_structure": "a measured one from the Crystallography Open Database"}, "values": {"longitudinal_sound_speed_of_a_polycrystal_in_km/s": 3.91, "shear_sound_speed_of_a_polycrystal_in_km/s": 1.91, "Debye_mean_of_the_sound_speeds_in_km/s": 2.15, "highest_sound_speed_in_any_direction_in_km/s": 3.93, "lowest_sound_speed_in_any_direction_in_km/s": 1.89, "acoustic_impedance_of_a_polycrystal_in_MRayl": 24.5, "Debye_temperature_from_the_elastic_constants_in_K": 211, "least_lattice_thermal_conductivity_at_300_K_by_Cahill's_model_in_W/(m_K)": 0.45, "lattice_thermal_conductivity_at_300_K_by_Slack's_formula_in_W/(m_K)": null}, "notes_on_the_results": {"notes": ["Sound, from the elastic constants by VASP's rVV10: in a polycrystal 3.91 km/s lengthwise and 1.91 in shear, from a bulk modulus of 65.1 GPa, a shear modulus of 23.0 GPa and a density of 6.28 g/cm³. Its acoustic impedance is 24.5 MRayl.", "The three waves' speeds in km/s are 3.93, 1.89 and 1.89 along a. Over all directions they range from 1.89 to 3.93.", "Debye temperature: 211 K, from a mean speed of 2.15 km/s, which is over the single crystal's directions and weights the slowest waves most.", "Cahill's model gives 0.45 W/(m K) at 300 K for the conductivity that its lattice would have as a glass, which is roughly the least that it could have.", "In rVV10 it is a metal, whose electrons carry and scatter heat, so Slack's estimate is left out.", "A strain moves atoms by up to 0.08 Å, so a constant may depend on the strain's size."]}, "run_times": {"this_calculation": ["The learned potential PET-OMat, finite-difference Hessian to precondition DFT's relaxation, 3 runs (14 atoms): 7 to 9 s each on 4 vCPUs (Intel Xeon), summing to 24 s.", "VASP, rVV10 relaxation in a fixed cell for the elastic constants, 3 runs (14 atoms, 8×8×8 k-mesh): from 5.3 min (3 steps) to 58 min (5 steps) on 16 vCPUs, summing to 1.7 h.", "VASP, rVV10 single point for the elastic constants (14 atoms, 8×8×8 k-mesh): 5.5 min on 16 vCPUs (AMD EPYC).", "Together these used 29 vCPU-hours."]}}